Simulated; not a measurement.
{"formula": "FeCoPt", "space_group": "P6_3/mmc", "property": "magnetic ground state among collinear orders", "method": {"name": "r²SCAN", "program": "dft", "known_error": "On metals of V to Ni other than oxides and halides in our tests, it told rightly whether a magnet has a net moment or is an antiferromagnet in 82 of 96, made strong magnets' net moments 14% too large on average, and gave moments to 13 of 22 that have no magnetic order. Its competing phases and elements may have used any of our builds. Put on one zero, their energies agreed within 0.13 meV per atom in nine of ten, but about one magnetic run in fifty ended in another state."}, "notes": ["The moments are spins alone, and a site's is that within a sphere whose radius is about 0.4 of its atom's shortest bond.", "The values with spin–orbit coupling rest on a further run, with no atom moved and the spins started along c. All the others leave it out.", "The polarisation is averaged over about 0.1 eV.", "Moments that are too large can reverse the polarisation's sign, as they do in iron.", "r²SCAN puts the magnetic metals Cr, Fe and Co too low in energy beside many of their compounds, so one that has been made can seem unstable, most of all where that element is among its competing phases.", "In our tests r²SCAN made most magnetic metals' net moments too large, a few by over half. A weak moment can be several times too large, and even a large one may not be real."], "caution": "Some of these results are doubtful; see the notes after them.", "structure": {"cell": {"a": 4.128, "c": 5.229}, "sites": [["Fe", "2c", "1/3", "2/3", 0.25], ["Co", "2d", "1/3", "2/3", 0.75], ["Pt", "2a", 0, 0, 0]], "relaxed_in": "r²SCAN", "starting_structure": "a calculated one from the Alexandria database"}, "values": {"magnetic_order": "ferromagnetic", "kind_of_order_is_decided_in_this_method": true, "net_moment_μB_per_formula_unit": 5.16, "magnetisation_T": 1.56, "site_moments_μB": {"Fe": 3.1, "Co": 1.93, "Pt": 0.38}, "spin_polarisation_at_fermi_level_percent": 3, "with_spin_orbit": {"sizes_of_spin_moments_μB": {"Fe": 3.11, "Co": 1.95, "Pt": 0.4}, "net_spin_moment_μB_per_formula_unit": 5.21}, "without_it_on_the_same_k_points": {"sizes_of_spin_moments_μB": {"Fe": 3.1, "Co": 1.94, "Pt": 0.4}, "net_spin_moment_μB_per_formula_unit": 5.19}, "list_of_orders": [{"order": "parallel spins", "energy_meV_per_magnetic_atom": 0}, {"order": "spins opposed in none of the Co–Fe pairs at 2.38 Å and half at 2.62 Å", "energy_meV_per_magnetic_atom": 108}, {"order": "spins opposed in none of the Co–Fe pairs at 2.38 Å and all at 2.62 Å", "energy_meV_per_magnetic_atom": 229}, {"order": "spins opposed in 1/3 of the Co–Fe pairs at 2.38 Å and none at 2.62 Å", "energy_meV_per_magnetic_atom": 236}, {"order": "spins opposed in all of the Co–Fe pairs at 2.38 Å and half at 2.62 Å (1.2 μB on Co)", "energy_meV_per_magnetic_atom": 403}]}, "ground_state": {"method": "r²SCAN", "program": "dft", "energy_above_hull_meV_per_atom": 86}, "notes_on_the_results": {"notes": ["By their coarse meshes of k-points, the list's energies can be several meV off.", "The search of magnetic orders also led to another form, with space group P-3m1 and 13.00 Å³ per atom, which is 19 meV per atom lower, and which the energy above the hull doesn't count. That form is ferromagnetic, with moments of up to 3.17 μB within atomic spheres.", "This is the lowest state, but for one that is told of below, found from 14 collinear starts. The list's distances and energies, per Fe or Co atom, are from rougher runs with fewer k-points, on the structure relaxed from parallel spins. With the two compared states relaxed and with the full k-points, the best other state lies 63 meV per Fe or Co atom higher. The list leaves out further states, from +274 up.", "The best other state, which lay at +108 meV per Fe or Co atom in the rougher runs, has relaxed into a structure that differs from the ground state's by a strain of up to 1.3% and shifts of up to 0.27 Å. A start with parallel spins that is relaxed from there ends in another form, 19 meV per atom below the one whose results are given here. So the difference between the orders holds a change of structure, and isn't only a coupling of the spins."]}}